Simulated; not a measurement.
{"formula": "Li2RhPtCd2In2", "space_group": "P-4m2", "property": "electric field gradients and quadrupole couplings", "method": {"name": "r²SCAN", "program": "dft", "known_error": "These runs use's own PAW data, which differ from the ground state's."}, "notes": ["The gradients are for atoms at rest. Vzz is the tensor's principal value of largest size. A coupling is the size of eQVzz/h, for the isotope's tabulated quadrupole moment Q (Stone, IAEA, INDC(NDS)-0833, 2021). A site's number counts its element's sites in the structure's order.", "Spin–orbit coupling is left out, which can move the gradients at and beside Pt and In. In our tests it moved some heavy elements' by next to nothing, and Bi's in Bi₂Se₃ by over half.", "We haven't compared a gradient at Pt with measurement, so the known error doesn't cover it."], "caution": "Some of these results are doubtful; see the notes after them.", "structure": {"cell": {"a": 4.555, "c": 6.548}, "sites": [["Li", "1a", 0, 0, 0], ["Li", "1c", 0.5, 0.5, 0.5], ["Rh", "1b", 0.5, 0.5, 0], ["Pt", "1d", 0, 0, 0.5], ["Cd", "2g", 0, 0.5, 0.2464], ["In", "2g", 0, 0.5, 0.7561]], "relaxed_in": "r²SCAN", "starting_structure": "a calculated one from the Open Quantum Materials Database"}, "values": {"sites": {"Li1": {"Vzz_1e21_V_per_m2": 0.05, "asymmetry": 0.0, "isotope": "7Li", "quadrupole_coupling_size_MHz": 0.046, "highest_NQR_line_MHz": 0.023}, "Li2": {"Vzz_1e21_V_per_m2": -0.02}, "Rh": {"Vzz_1e21_V_per_m2": null}, "Pt": {"Vzz_1e21_V_per_m2": 0.98, "asymmetry": 0.0, "Vzz_axis": "along c"}, "Cd": {"Vzz_1e21_V_per_m2": -0.75, "asymmetry": 0.73}, "In": {"Vzz_1e21_V_per_m2": -2.8, "asymmetry": 0.85, "isotope": "115In", "quadrupole_coupling_size_MHz": 52.3, "highest_NQR_line_MHz": 8.19}}}, "ground_state": {"method": "r²SCAN", "program": "dft", "energy_above_hull_meV_per_atom": 2, "magnetic_order": "none"}, "notes_on_the_results": {"notes": ["In 10²¹ V/m², Vzz comes out as −0.09 (asymmetry 0.00) at Rh. That isn't given as a value, since it changes much with the k-points.", "By Löwdin's projections in the DFT code, Pt's d orbitals hold 9.27 electrons, and dxy + dx²−y² − (dxz + dyz)/2 − dz² is 0.00, with z along the axis of Vzz. These counts move charge from anions to cations, so they compare only between sites with like neighbours, and to about 0.03 electron. A positive imbalance makes Vzz more positive, but uneven p orbitals, which aren't counted, often outweigh it.", "The gradient at Pt is what is left of large parts that cancel.", "At Li1, Li2, Cd and In, a coarser mesh of k-points may change the gradient by up to a quarter, or by 0.04 × 10²¹ V/m² where it is small.", "At Li2 the asymmetry comes out as 0.00, and 7Li's coupling and highest NQR line as 0.023 and 0.011 MHz. Only Vzz is given as a value, and it shows only that the gradient is near zero, since in a metal so small a one may be mostly the k-mesh's noise.", "Where the asymmetry is near 1, Vzz's sign and axis say little."]}, "run_times": {"this_property": ["r²SCAN single point with electric field gradients (8 atoms, 2,916 k-points): 57 s on 4 vCPUs (Intel Xeon).", "r²SCAN single point with electric field gradients on a coarser k-mesh as a check (8 atoms, 1,372 k-points): 22 s on 4 vCPUs (Intel Xeon).", "r²SCAN single point (8 atoms, 640 k-points): 40 s on 4 vCPUs (Intel Xeon).", "Together these used 7.9 vCPU-minutes."]}}